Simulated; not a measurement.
{"formula": "AcPd4Al", "space_group": "Cmmm", "property": "optical response and colour of a metal", "method": {"name": "r²SCAN", "program": "dft", "known_error": "In our tests on 21 metals, its reflectance near 633 nm missed the measured one by 4 percentage points in the median, but by 19 to 28 in copper, TiN and AuAl₂, and in an earlier test by 38 in VN."}, "notes": ["The spectrum is that of independent particles, without local fields or spin–orbit coupling. The free electrons' damping isn't calculated, but taken as 0.1 eV. The transitions between bands are smeared by 0.1 eV, and their lifetimes, which would smooth peaks and dips, are left out.", "A reflectance is a flat surface's at normal incidence, and the colour is that of its mirror reflection in daylight. They and ε are means over polarisations. The film is free-standing and has that mean ε, and the sunlight is AM1.5G. The sphere is far smaller than the wavelength, and a value for a range is a mean over photon energy.", "The lowest plasmon is taken as the first energy at which ε₁ rises through zero with an ε₂ under 2, or under 5 if that zero is sharp. The strongest peak of energy loss can lie far higher. Over 8 eV ε₁ often grazes zero, so the plasmon can be many eV wide, and another zero could have counted. Its energy hasn't been tested against measurement."], "structure": {"cell": {"a": 5.769, "b": 8.855, "c": 4.414}, "sites": [["Ac", "2a", 0, 0, 0], ["Pd", "4f", 0.25, 0.25, 0.5], ["Pd", "4i", 0, 0.343, 0], ["Al", "2c", 0.5, 0, 0.5]], "relaxed_in": "r²SCAN", "starting_structure": "a guess, made by putting other elements into another crystal's structure, and relaxing or resizing it with learned potentials"}, "values": {"unscreened_plasma_energy_of_free_electrons_eV": 3.66, "least_unscreened_plasma_energy_over_polarisations_eV": 3.25, "polarisation_of_plasmon_and_onset": "along b", "lowest_plasmon_eV": 11.72, "interband_onset_eV": null, "reflectance_percent": {"450 nm": 54, "550 nm": 57, "633 nm": 59, "650 nm": 60}, "permittivity_at_633_nm": {"ε1": -5.8, "ε2": 19}, "interband_ε2": {"0.5 eV": 75, "0.75 eV": 63, "1 eV": 43, "1.25 eV": 31, "1.5 eV": 24, "2 eV": 18, "3 eV": 9.8, "5 eV": 5.7}, "plasmonic_quality_−ε1/ε2_at_633_nm": 0.3, "colour_CIELAB": {"L*": 80, "a*": 0, "b*": 3, "C*": 3}, "sunlight_absorbed_by_an_opaque_piece_percent": 38, "daylight_through_a_10_nm_film_percent": 26, "width_of_hyperbolic_range_eV": 0.0, "absorption_of_a_small_sphere_in_water_um2_per_um3": {"400 to 700 nm": 19, "700 to 1350 nm": 5.0}, "mean_interband_ε2_from_800_to_2500_nm": 46}, "ground_state": {"method": "r²SCAN", "program": "dft", "energy_above_hull_meV_per_atom": 0, "magnetic_order": "none"}, "notes_on_the_results": {"notes": ["The free electrons' plasma energy is 3.66 eV (3.2 along a, 4.2 along b and 3.5 along c). The plasmon is given for light polarised along b, where the crystal conducts best. That polarisation's ε₁ first rises through zero at 2.90 eV, but with an ε₂ of 11 that is too damped to count as a plasmon. The lowest zero that is sharp, or has little loss, is the plasmon at 11.72 eV.", "Up to 8 eV, the mean ε₂ of the transitions between bands has a local peak of 79 at 0.6 eV. For light polarised along b, the ε₂ of the transitions between bands is already over 1 at 0.3 eV, the lowest energy that is looked at, so no onset is given. A clear window, in which it stays under 1 just above the plasmon, is looked for only where the plasmon lies under 5 eV.", "At 633 nm, by axis, ε is −4.0 + 23i along a, −2.1 + 15i along b and −11 + 19i along c. Depending on the polarisation, it reflects 60% along a, 52% along b and 66% along c, a contrast of 14 points.", "The absorption of a small sphere of it in water has no strong, clear peak between 0.5 and 5 eV, but rises to 77 μm² per μm³ by 5 eV. The sphere's plasmon needs ε₁ near −3.5 and a small ε₂.", "From 5.89 eV to 8 eV, the highest that is looked at, ε₁ is negative for one polarisation and positive for another, and that is the widest of several such stretches. But to count as hyperbolic it has to be larger in size than ε₂ in both, and no such range is 0.05 eV wide. Within that stretch it comes nearest at 6.68 eV, where ε is 1.6 + 3.6i along a, −1.5 + 3.8i along b and 0.94 + 3.3i along c."]}, "run_times": {"this_property": ["r²SCAN single point with independent-particle optics (6 atoms, 512 k-points, 66 empty bands, k·p interpolation between the k-points): 14 min on 4 vCPUs (Intel Xeon)."]}}